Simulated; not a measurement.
{"title": "Selective deposition: the packing of a layer of BuSH [butanethiol] on bare Cu(100)", "series": [{"series": "Selective deposition: a layer of BuSH [butanethiol] on each surface", "what_changes": "the surface"}, {"series": "Selective deposition: a layer of each inhibitor on bare Cu(100)", "what_changes": "the inhibitor"}], "layer": "a layer of C₄H₉S from BuSH, held by S–Cu bonds", "equation": "BuSH → C₄H₉S* + ½ H₂", "notation": "A star marks what is bound to the surface.", "method": {"slab": "The slab was cut from the bulk crystal, with 4 atomic layers. The lowest 2 are held at the bulk's places. For this record DFT relaxed all but the 32 held atoms of the slab's 64 (Cu₆₄), in a periodic cell of 10.07 by 10.07 Å at 90° (1.01 nm²) that is 25 Å high.", "dft": "Plane-wave PAW DFT, with a cutoff of 510 eV (around which the plane waves fade out), a 2×2 mesh of k-points shifted from Γ by 0.5 and 0.5 of a step, Gaussian smearing of 0.2 eV and a dipole correction. Each gas is one molecule in a box, at the same cutoff. Structures were converged on r²SCAN+rVV10's own forces, nearly always to 0.04 eV/Å, and to 0.1 unless a doubt says otherwise, by our optimiser, in which a learned potential only chooses the next point. Each energy is then a single point with a search for lower electronic states, magnetic ones included. The values in optB88-vdW, rev-vdW-DF2 and RPBE are such single points on r²SCAN+rVV10's structures, and not those methods' own minima or saddles. RPBE has no dispersion term, so can put a state that dispersion binds, as it does a large adsorbed molecule, far too high.", "form": "Its form is the product of a first reaction on the clean face: scission of its S–H bond. Our rule on r²SCAN+rVV10's rates picked it as the likeliest to last, of the forms that were calculated. The hydrogen that it leaves on the face is taken to go as H₂, with no barrier calculated. The fragment may well go on to lose more, which this layer leaves out.", "search": "Molecules were added one at a time, from 693 starts in all, which the potential PET-MAD (PET-MAD-S 1.6, learned from r²SCAN without spin), with D3(BJ) added, relaxed and ranked. The molecules could change their sites, and evenly spaced starts were tried too. The best were also annealed from 450 K with a second learned potential. At each listed coverage DFT took a few steps from the best few of each search, and relaxed the lowest. A lower packing may exist.", "lower_forms": "In r²SCAN+rVV10, the search for a precursor's reactions on this layer found the layer with a hole 0.15 eV lower. DFT relaxed each such form, in which molecules or protons have moved. The energies below are the lowest forms', but the structures, their other properties and the run times are the first search's. RPBE wasn't run on all those forms, so some energies lack it."}, "known_errors": ["This method's transition states missed our check against measurements: r²SCAN+rVV10 put 18 of 19, mostly of small molecules on silicon and metals, lower against the gas than experiments do, and was off by 0.38 eV on average (76% of their mean size, or 3.7 decades in a rate at 250 °C), and rev-vdW-DF2 by 0.30 eV (59%). A second check judged r²SCAN+rVV10's mean errors by pass marks that we fixed beforehand. Its measurements are mostly of small molecules, and its desorptions mostly of weakly bound ones, near 200 K. The 55 free-energy barriers to desorption from metals were 22% off, mostly too high, which passes, but is no better than guessing one value for all (rev-vdW-DF2 was 30% off, mostly too low, and misses). Without Au and Ag r²SCAN+rVV10's error is 32%, which would miss. The 31 on bare oxides and graphite were 18% off, which passes (rev-vdW-DF2 was 29% off, and misses). The 20 prefactors of desorption were 1.5 decades off, mostly too high, which only just passes, but is no better than guessing one value for all. The 16 free-energy barriers to a first reaction on metals were 26% off, mostly too low, which misses (rev-vdW-DF2 was 26% off, mostly too low, and misses). The 14 free-energy barriers to a layer's decomposition on metals were 51% off, mostly too high, which misses, and is no better than guessing one value for all (rev-vdW-DF2 was 50% off, and misses). The worst was four times too high, in a perfect layer that left its fragments no free site, and 3 more layers gave no value. The 10 chances that a precursor reacts at a collision were 4.2 decades off, too high in 8, which misses, and is no better than guessing one value for all (rev-vdW-DF2 was 4.0 decades off, too high in 8, and misses). About half of those references are our estimates from the dose that saturates a face, whereas the calculation is for its best site. The 12 chances that H₂ or CH₄ reacts at a collision with a metal were 1.6 decades off, too high in 12, which passes (rev-vdW-DF2 was 1.0 decades off, too high in 10, and passes). The 43 full layers' densities were 27% off, which misses. On metals the outcome was right for 42 of 43 molecules that react on heating, and 18 of 27 that leave whole, which misses. Another 5 of its slowest cases hadn't ended. No rate was checked for a precursor of Mo, Ru or Hf, on a native oxide, or for any precursor on a layer.", "Of 30 random early layers that were searched again, twice as hard and from another seed, 28 (nine on conductors) were compared in r²SCAN+rVV10, as the other two had since been given another form. The full layer's count changed in 10 (36%), by one molecule in seven and by two in three, so its density is rough. At the same coverage the mean energy of adding moved by 0.05 eV on average (4% of its mean size), either way. The first molecule's moved by over 0.1 eV in five, and by 0.69 eV (32%) at most.", "Every molecule takes one form, that of the first on the clean face, and counts only if it lies about as close to the face as that. Later reactions, such as further bonds to the face or cross-links, are left out, as are the barriers to adding each molecule. The cell holds a whole number of molecules, so the density comes in steps of 0.99 per nm². A real layer has disorder and gaps that so small a cell can't show.", "Energies are electronic ones, extrapolated to no smearing, with no zero-point, thermal or entropy terms and no spin–orbit coupling. They hold for this slab and coverage, and the slab's size wasn't varied for this case.", "These are calculated steps on ideal slabs, and no forecast of whether or where a film grows, even where the methods agree. A rule that we built on such steps called 22 of 50 published cases of selective deposition rightly (44%), where always saying “no selectivity” gets 25."], "coverages": {"about": "An energy of adding is the equation's, for each molecule that was added since the row before, and is negative where that is favourable. Heights are those of each molecule's top atom above the clean face's four highest heavy atoms. The hidden share and the widest opening (a circle's diameter) are of the molecules' van der Waals spheres, seen from straight above. The spacing is the mean distance to the nearest molecule's foot. Charges are Bader's, for each molecule's largest fragment. All but the energies are r²SCAN+rVV10's.", "in_order": [{"molecules": 0, "per_nm2": 0.0, "dipole_e_Å": 0.01, "work_function_eV": 4.71}, {"molecules": 1, "per_nm2": 1.0, "energy_of_adding_eV": {"r²SCAN+rVV10": -2.09, "rev-vdW-DF2": -1.68, "optB88-vdW": -1.7, "RPBE": -0.62}, "bonds_to_the_face": {"S–Cu": {"for_each_molecule": 4.0, "mean_Å": 2.29}}, "heights_Å": [4.6], "spacing_Å": 10.1, "hidden_share": 0.3, "widest_opening_Å": 7.4, "charge_e": -0.42, "dipole_e_Å": 0.48, "work_function_eV": 3.81}, {"molecules": 2, "per_nm2": 2.0, "bonds_to_the_face": {"S–Cu": {"for_each_molecule": 4.0, "mean_Å": 2.3}}, "heights_Å": [4.6, 4.6], "spacing_Å": 5.0, "hidden_share": 0.6, "widest_opening_Å": 3.7, "charge_e": -0.45, "dipole_e_Å": 0.75, "work_function_eV": 3.3}, {"molecules": 3, "per_nm2": 3.0, "bonds_to_the_face": {"S–Cu": {"for_each_molecule": 4.0, "mean_Å": 2.29}}, "heights_Å": [4.6, 4.6, 7.1], "spacing_Å": 5.0, "hidden_share": 0.79, "widest_opening_Å": 2.9, "charge_e": -0.45, "dipole_e_Å": 0.95, "work_function_eV": 2.94}, {"molecules": 4, "per_nm2": 3.9, "bonds_to_the_face": {"S–Cu": {"for_each_molecule": 4.0, "mean_Å": 2.3}}, "heights_Å": [4.9, 6.3, 6.4, 6.5], "spacing_Å": 5.0, "hidden_share": 0.99, "widest_opening_Å": 0.3, "charge_e": -0.45, "dipole_e_Å": 1.07, "work_function_eV": 2.73}, {"molecules": 5, "per_nm2": 4.9, "bonds_to_the_face": {"S–Cu": {"for_each_molecule": 4.0, "mean_Å": 2.33}}, "heights_Å": [6.2, 6.9, 7.0, 7.3, 7.7], "spacing_Å": 4.2, "hidden_share": 0.99, "widest_opening_Å": 0.5, "charge_e": -0.46, "dipole_e_Å": 1.15, "work_function_eV": 2.54}, {"molecules": 6, "per_nm2": 5.9, "is": "the full layer", "bonds_to_the_face": {"S–Cu": {"for_each_molecule": 3.7, "mean_Å": 2.34}}, "heights_Å": [7.3, 7.3, 7.6, 7.6, 7.7, 7.7], "spacing_Å": 3.8, "hidden_share": 1.0, "widest_opening_Å": 0.0, "charge_e": -0.44, "dipole_e_Å": 1.09, "work_function_eV": 2.62}, {"molecules": 7, "per_nm2": 6.9, "is": "one more than the full layer", "bonds_to_the_face": {"S–Cu": {"for_each_molecule": 3.9, "mean_Å": 2.38}}, "heights_Å": [7.8, 7.8, 7.9, 7.9, 7.9, 7.9, 7.9], "spacing_Å": 3.6, "hidden_share": 0.99, "widest_opening_Å": 0.4, "charge_e": -0.44, "dipole_e_Å": 1.02, "work_function_eV": 2.71}]}, "full_layer": {"criterion": "By our own criterion the layer is full once further molecules would each gain over 1.3 eV less than the first, on average. That is, roughly and within bounds of our own, how much more weakly a molecule could bind and still be taken up and stay at 200 °C.", "molecules": 6, "per_nm2": 5.9, "count_by_each_method_among_the_listed_coverages": {"r²SCAN+rVV10": 6, "rev-vdW-DF2": 6, "optB88-vdW": 6, "RPBE": 5}}, "values": [{"quantity": "the energy of adding the first molecule", "eV": {"r²SCAN+rVV10": -2.09, "rev-vdW-DF2": -1.68, "optB88-vdW": -1.7, "RPBE": -0.62}, "agreement": "The slab's 3 methods with dispersion agree on the sign, and span 0.41 eV, or 20% of r²SCAN+rVV10's value. RPBE, without dispersion, has the same sign as r²SCAN+rVV10."}, {"quantity": "the mean energy of adding a molecule, up to the full layer", "eV": {"r²SCAN+rVV10": -1.8, "rev-vdW-DF2": -1.49, "optB88-vdW": -1.6, "RPBE": -0.09}, "agreement": "The slab's 3 methods with dispersion agree on the sign, and span 0.31 eV, or 17% of r²SCAN+rVV10's value. RPBE, without dispersion, has the same sign as r²SCAN+rVV10."}], "notes": ["On a 4×4 mesh of k-points, r²SCAN+rVV10 moves the first molecule's energy by -0.05 eV (2%).", "On a 4×4 mesh of k-points, r²SCAN+rVV10 moves the full layer's mean energy by -0.01 eV (1%)."], "structure": {"about": "The full layer as r²SCAN+rVV10 relaxed it, in Å, without the hydrogens on carbon. The vacuum lies along +z.", "cell_in_the_plane": [[10.07, 0.0], [0.0, 10.07]], "molecules": ["C 3.21 0.70 18.17; C 3.44 1.52 16.91; C 2.64 1.02 15.71; C 2.92 1.84 14.46; S 1.83 1.38 13.05", "C 3.21 5.73 18.17; C 3.44 6.56 16.91; C 2.64 6.06 15.71; C 2.92 6.88 14.46; S 1.83 6.41 13.05", "C 6.40 -1.21 17.54; C 6.79 0.01 16.73; C 6.30 -0.04 15.28; C 6.61 1.26 14.56; S 6.18 1.25 12.77", "C 6.41 3.83 17.55; C 6.79 5.05 16.73; C 6.30 4.99 15.28; C 6.61 6.29 14.56; S 6.18 6.29 12.77", "C -0.11 7.58 18.04; C 0.22 8.52 16.89; C -0.52 8.16 15.60; C -0.22 9.16 14.51; S -1.07 8.83 12.90", "C -0.11 2.55 18.04; C 0.22 3.48 16.89; C -0.52 3.13 15.60; C -0.22 4.13 14.51; S -1.07 3.79 12.90"], "atoms_of_the_face_that_they_are_bonded_to": "Cu 4.98 4.98 11.36; Cu 4.99 7.60 11.35; Cu 4.98 -0.05 11.36; Cu 4.99 2.57 11.35; Cu 7.56 5.01 11.43; Cu 7.55 7.53 11.38; Cu 7.56 -0.02 11.43; Cu 7.55 2.49 11.38; Cu 0.01 5.02 11.32; Cu 0.06 7.51 11.42; Cu 10.08 -0.01 11.32; Cu 0.06 2.48 11.42; Cu 2.54 5.04 11.40; Cu 2.55 7.63 11.33; Cu 2.54 0.00 11.40; Cu 2.55 2.60 11.33"}, "run_times": ["search for a layer's packing with the learned potential PET-MAD and D3(BJ), 8 runs (78 to 176 atoms): 330 to 819 s each on 32 vCPUs (AMD EPYC).", "r²SCAN+rVV10 relaxation, with the learned potential PET-MAD choosing the steps, 3 runs (64 to 134 atoms): 59 to 324 s each on 16 vCPUs (Intel Xeon).", "r²SCAN+rVV10 single point, with a search for lower electronic states, 13 runs (64 to 162 atoms): 356 to 2,129 s each on 16 vCPUs (AMD EPYC, Intel Xeon).", "anneals by molecular dynamics, and relaxations with a learned potential, and not DFT, 7 runs (78 to 162 atoms): 140 to 200 s each on one shared H100.", "r²SCAN+rVV10 start of a relaxation, with the learned potential PET-MAD choosing the steps, 35 runs (78 to 162 atoms): 81 to 426 s each on 16 vCPUs (AMD EPYC, Intel Xeon).", "r²SCAN+rVV10 relaxation of a molecule in the DFT code, with the learned potential PET-MAD choosing the steps, 2 runs (2 to 15 atoms): 13 to 36 s each on 8 vCPUs (AMD EPYC).", "r²SCAN+rVV10 single point of a molecule in the DFT code, with a search for lower electronic states, 2 runs (2 to 15 atoms): 14 to 39 s each on 8 vCPUs (AMD EPYC).", "search for a layer's weakest molecule with the learned potential PET-MAD and D3(BJ) (148 atoms): 69 s on 16 vCPUs (AMD EPYC).", "rev-vdW-DF2 single point, with a search for lower electronic states, 9 runs (64 to 162 atoms): 199 to 1,002 s each on 16 vCPUs (AMD EPYC, Intel Xeon).", "optB88-vdW single point, with a search for lower electronic states, 9 runs (64 to 162 atoms): 217 to 812 s each on 16 vCPUs (AMD EPYC, Intel Xeon).", "RPBE single point, with a search for lower electronic states, 9 runs (64 to 162 atoms): 193 to 976 s each on 16 vCPUs (AMD EPYC, Intel Xeon).", "rev-vdW-DF2 single point of a molecule in the DFT code, with a search for lower electronic states, 2 runs (2 to 15 atoms): 14 to 28 s each on 8 vCPUs (AMD EPYC).", "optB88-vdW single point of a molecule in the DFT code, with a search for lower electronic states, 2 runs (2 to 15 atoms): 14 to 29 s each on 8 vCPUs (AMD EPYC).", "RPBE single point of a molecule in the DFT code, with a search for lower electronic states, 2 runs (2 to 15 atoms): 7 to 17 s each on 8 vCPUs (AMD EPYC)."]}